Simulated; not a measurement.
{"formula": "ZrAu2", "space_group": "I4/mmm", "property": "relaxed structure and ground state", "method": {"name": "vdW-DF-cx", "program": "VASP 6.6.1", "in_general": "The crystal is relaxed with density functional theory in VASP, a plane-wave PAW code, using vdW-DF-cx, a nonlocal van der Waals functional, with spin. DFT starts from a learned potential's guess (PET-MAD or PET-OMat) where that lies near the starting structure, and from the starting structure too where the guess goes far. A few collinear magnetic orders are tried wherever a moment survives, and the relaxation keeps the starting symmetry unless such an order lowers it. All this is at 0 K, for perfectly ordered crystals, without zero-point energy, spin–orbit coupling or a Hubbard U. VASP gives the energies, forces and stresses, and our own optimiser moves the atoms and the cell, with the stress corrected for the finite cutoff."}, "values": {"volume_Å3_per_atom": 18.35, "density_g_per_cm3": 14.63, "formation_energy_eV_per_atom": -0.64, "band_gap_eV": 0.0, "magnetic_order": "none"}, "structure": {"cell": {"a": 3.546, "c": 8.759}, "sites": [["Zr", "2a", 0, 0, 0], ["Au", "4e", 0, 0, 0.3316]], "relaxed_in": "vdW-DF-cx", "starting_structure": "a calculated one from the Materials Project", "before_relaxation": {"space_group": "I4/mmm", "cell": {"a": 3.57, "c": 8.831}, "sites": [["Zr", "2a", 0, 0, 0], ["Au", "4e", 0, 0, 0.3317]]}}, "notes_on_the_results": {"notes": ["Relaxed ZrAu₂: space group I4/mmm, 3 atoms in the primitive cell, 18.35 Å³ per atom, 14.63 g/cm³", "Neighbours: Zr has 10 Au (2 at 2.90 and 8 at 2.91 Å) and 4 Zr at 3.55 Å. Au has 5 Au (4 at 2.89 and 1 at 2.95 Å) and 5 Zr (1 at 2.90 and 4 at 2.91 Å).", "Formation energy: −0.640 eV per atom, from hcp Zr (space group P6_3/mmc) and fcc Au (space group Fm-3m).", "Magnetism: no moments. No lower state came from starting with parallel spins.", "Band gap (vdW-DF-cx): none, so it is a metal. The density of states at the Fermi level, averaged over about 0.1 eV, is 0.58 per eV per atom."]}, "run_times": {"this_calculation": ["VASP, vdW-DF-cx single point, 3 runs (3 atoms, light settings): from 23 s (512 k-points) to 40 s (512 k-points, spin-polarised) on 16 vCPUs (Intel Xeon), summing to 91 s.", "The learned potential PET-OMat, finite-difference Hessian to precondition DFT's relaxation, 2 runs (3 atoms): 8 s each on 4 vCPUs (AMD EPYC).", "VASP, vdW-DF-cx relaxation, 2 runs (3 atoms): 82 s (400 k-points, 4 steps) and 2.5 min (1,944 k-points, 3 steps) on 16 vCPUs (Intel Xeon).", "VASP, vdW-DF-cx single point with band energies (3 atoms, 864 k-points, bands at 184 k-points): 46 s on 16 vCPUs (Intel Xeon).", "Together these used 99 vCPU-minutes."]}}